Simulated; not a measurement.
{"formula": "Ca2CrTa2O8", "space_group": "P-1", "property": "magnetic ground state among collinear orders", "method": {"name": "r²SCAN+U (U = 1 eV on Cr)", "program": "dft", "known_error": "On oxides and halides with a U in our tests, it told rightly whether a magnet has a net moment or is an antiferromagnet in 158 of 184, missed measured ordered moments by 0.3 μB on average, and gave an order to 10 of 11 that really have none. Its competing phases and elements may have used any of our builds. Put on one zero, their energies agreed within 0.13 meV per atom in nine of ten, but about one magnetic run in fifty ended in another state."}, "notes": ["The moments are spins alone, and a site's is that within a sphere whose radius is about 0.4 of its atom's shortest bond.", "The values with spin–orbit coupling rest on a further run, with no atom moved and the spins started along c. All the others leave it out.", "In our tests on oxides, the gap in r²SCAN with a U missed measured ones by 0.5 eV on average, and was about as often too wide as too narrow."], "caution": "Some of these results are doubtful; see the notes after them.", "structure": {"cell": {"a": 5.346, "b": 6.576, "c": 9.759, "alpha": 105.17, "beta": 90.88, "gamma": 92.28}, "sites": [["Ca", "2i", 0.2476, 0.3768, 0.4145], ["Ca", "2i", 0.2517, 0.9473, 0.5812], ["Cr", "2i", 0.2404, 0.1519, 0.008], ["Ta", "2i", 0.2482, 0.7821, 0.2293], ["Ta", "2i", 0.2619, 0.4992, 0.7671], ["O", "2i", 0.0196, 0.2339, 0.6302], ["O", "2i", 0.0661, 0.498, 0.1448], ["O", "2i", 0.0905, 0.9305, 0.1109], ["O", "2i", 0.1678, 0.6347, 0.6242], ["O", "2i", 0.339, 0.0393, 0.3694], ["O", "2i", 0.4124, 0.2688, 0.8548], ["O", "2i", 0.4631, 0.7252, 0.8666], ["O", "2i", 0.4773, 0.6435, 0.3696]], "relaxed_in": "r²SCAN+U (U = 1 eV on Cr)", "starting_structure": "a calculated one from the Materials Project"}, "values": {"magnetic_order": "antiferromagnetic", "kind_of_order_is_decided_in_this_method": true, "net_moment_μB_per_formula_unit": 0.0, "site_moments_μB": {"Cr": [3.05, -3.05]}, "with_spin_orbit": {"sizes_of_spin_moments_μB": {"Cr": 3.04}}, "without_it_on_the_same_k_points": {"sizes_of_spin_moments_μB": {"Cr": 3.05}}, "list_of_orders": [{"order": "the ground state's order (spins opposed in all of the Cr–Cr pairs at 3.18 Å, all at 3.54 Å, all at 5.26 Å and none at 9.76 Å)", "energy_meV_per_magnetic_atom": -16.6}, {"order": "spins opposed in all of the Cr–Cr pairs at 3.18 Å, all at 3.54 Å, all at 5.26 Å and all at 9.76 Å", "energy_meV_per_magnetic_atom": -16.5}, {"order": "spins opposed in all of the Cr–Cr pairs at 3.18 Å, all at 3.54 Å, none at 5.26 Å and none at 9.76 Å", "energy_meV_per_magnetic_atom": -16.1}, {"order": "spins opposed in all of the Cr–Cr pairs at 3.18 Å, all at 3.54 Å, none at 5.26 Å and all at 9.76 Å", "energy_meV_per_magnetic_atom": -16.1}, {"order": "parallel spins", "energy_meV_per_magnetic_atom": 0}]}, "ground_state": {"method": "r²SCAN+U", "program": "dft", "energy_above_hull_meV_per_atom": 135}, "notes_on_the_results": {"notes": ["By their coarse meshes of k-points, the list's energies can be several meV off.", "The lowest calculated mixture of competing phases rests on the fitted energy of Cr, with which that metal's compounds are usually off by 0.1 eV for each of its atoms, and seldom by over 0.3. Alloys and other metal-rich compounds of Cr are left out in r²SCAN+U, and one of them might lower the mixture.", "Spins are opposed in all of the Cr–Cr pairs at 3.17 Å and in all at 3.47 Å. The spins form alternating (100) layers, 2.6 to 2.8 Å apart.", "This is the lowest state found from 16 collinear starts. The list's distances and energies, per Cr, are from rougher runs with fewer k-points, on the structure relaxed from parallel spins. With the two compared states relaxed and with the full k-points, this state lies 18.9 meV per Cr below parallel spins. The list leaves out further states, from −14.4 up.", "The electrons with a U may settle in several states, and this is the lowest that a search found in this cell."]}}